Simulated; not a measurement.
{"material": "amorphous Al₀.₉In₀.₁O₁.₂₉N₀.₁₄ on GaN", "family": "amorphous insulators on GaN and silicon carbide", "design": {"channel": "GaN", "host": "Al", "guest": "In", "share": 0.1, "nitrogen": 0.1}, "what": "one cell of amorphous Al₀.₉In₀.₁O₁.₂₉N₀.₁₄", "formula": "Al46In5N7O66", "method": "Quenched from the melt with the learned potential PET-MAD, which also gave the vibrations, and relaxed with its cell in r²SCAN (our DFT code). The gap with vibrations is from one snapshot, so its difference from the gap at rest is noisy. A gap is at Γ. It passes over one filled level for every 20 anions, and up to as many empty ones that are spread over fewer than ten atoms. The optical permittivity is from r²SCAN in VASP.", "check_against_measurements": {"summary": "Barriers for holes were compared with 18 photoemission values from three groups, mostly of simple oxides on GaN. A change of insulator within one group's values was 0.63 eV off, against 1.03 eV for predicting no change, but among the metal oxides alone it was hardly better than predicting no change. Barriers for electrons failed the same check (1.6 eV off, no better than no change), and oxynitrides, the interface's own dipole and the other properties are unchecked.", "properties": {"barrier for holes": {"bar": "missed, with an error in a change of 0.63 eV, where 0.5 was allowed and predicting no change gives 1.03", "least_change_taken_as_resolved": "0.65 eV"}}, "failed": {"barrier for electrons": "an error in a change of 1.63 eV, against a bar of 0.50 and 1.60 for predicting no change"}}, "known_limit": "Against 12 measured cases on GaN and SiC, ten of this method's conduction edges were within about 0.8 eV, as often high as low. MgO's was about 3 eV too low, and that of an oxide of Al and Ti 1.5 eV too high. So a change in the barrier for electrons between insulators was no better than predicting none.", "caveats": ["By our own rule, a cell is partly crystallised if its cations' strongest Bragg peak is over half a perfect crystal's. Glassy ones have 0.15 to 0.4 of it, and some lie between.", "The hybrid's gaps of these glasses can miss those of real films by about 2 eV either way. Silica's is 9.9 eV against a measured 8.9 (Afanas'ev and Stesmans, 2000), and MgO's barriers on GaN are 2.3 eV for holes and 0.1 for electrons, against a measured 1.2 and 2.8 (Supardan and colleagues, 2019)."], "quench_ps": 14.4, "partly_crystallised": false, "gap_ev": {"r2scan": 3.397, "hse06": 4.428, "dielectric_dependent_pbe0": 5.907, "dielectric_dependent_pbe0_with_vibrations": 5.546}, "cations": {"Al": {"anions_around": 4.435, "median_bond_angstrom": 1.82}, "In": {"anions_around": 5.2, "median_bond_angstrom": 2.176}}, "largest_force_left_ev_angstrom": 0.019, "structure_from_learned_potential": {"lattice_angstrom": [[11.19, 0.0, 0.0], [0.0, 11.19, 0.0], [0.0, 0.0, 11.19]], "sites_fractional": [["Al", 0.347, 0.9191, 0.3656], ["Al", 0.2792, 0.4579, 0.3335], ["O", 0.5165, 0.9476, 0.1538], ["Al", 0.4142, 0.7811, 0.6163], ["N", 0.5611, 0.435, 0.0915], ["O", 0.7253, 0.9914, 0.8094], ["O", 0.7551, 0.6443, 0.6939], ["Al", 0.5205, 0.6561, 0.8585], ["Al", 0.4414, 0.8973, 0.0177], ["O", 0.7062, 0.2032, 0.0562], ["Al", 0.6586, 0.9993, 0.4012], ["O", 0.6427, 0.1281, 0.3036], ["Al", 0.6047, 0.4053, 0.4802], ["O", 0.9703, 0.2222, 0.0394], ["N", 0.3367, 0.3228, 0.2505], ["O", 0.3668, 0.3474, 0.7614], ["Al", 0.8839, 0.7138, 0.7547], ["Al", 0.8677, 0.509, 0.2211], ["O", 0.3143, 0.3462, 0.98], ["Al", 0.7093, 0.3601, 0.068], ["O", 0.3541, 0.6429, 0.5333], ["O", 0.0301, 0.6592, 0.7168], ["O", 0.7197, 0.019, 0.5379], ["O", 0.9658, 0.0437, 0.8584], ["In", 0.4555, 0.0577, 0.586], ["Al", 0.9718, 0.3851, 0.9997], ["O", 0.1083, 0.9629, 0.0804], ["O", 0.3483, 0.7846, 0.0943], ["Al", 0.4734, 0.6488, 0.4262], ["O", 0.6084, 0.5601, 0.4801], ["O", 0.9001, 0.8426, 0.6471], ["Al", 0.1251, 0.5838, 0.184], ["Al", 0.6338, 0.5855, 0.0733], ["In", 0.0208, 0.1678, 0.6981], ["O", 0.1284, 0.15, 0.3124], ["Al", 0.1025, 0.3495, 0.5269], ["O", 0.2035, 0.1544, 0.0867], ["O", 0.5212, 0.0257, 0.932], ["Al", 0.8415, 0.914, 0.227], ["Al", 0.5796, 0.9292, 0.8243], ["O", 0.8338, 0.194, 0.6922], ["O", 0.8661, 0.182, 0.2811], ["O", 0.1958, 0.9133, 0.3053], ["Al", 0.9956, 0.9238, 0.7492], ["O", 0.5047, 0.907, 0.6913], ["Al", 0.4631, 0.4078, 0.9581], ["O", 0.5335, 0.8042, 0.9131], ["Al", 0.0841, 0.1076, 0.9837], ["O", 0.5492, 0.7646, 0.5181], ["O", 0.0933, 0.4112, 0.8925], ["N", 0.0585, 0.0035, 0.6021], ["O", 0.5102, 0.6382, 0.705], ["In", 0.3661, 0.5022, 0.6516], ["Al", 0.1872, 0.0434, 0.2046], ["O", 0.2135, 0.5509, 0.7552], ["Al", 0.2192, 0.3087, 0.8246], ["O", 0.3166, 0.7737, 0.7451], ["O", 0.8143, 0.3999, 0.9563], ["O", 0.7444, 0.326, 0.4906], ["Al", 0.5681, 0.1625, 0.9874], ["Al", 0.4987, 0.0862, 0.2365], ["Al", 0.2794, 0.9209, 0.8008], ["O", 0.6476, 0.5813, 0.9136], ["Al", 0.1673, 0.7123, 0.778], ["O", 0.2727, 0.5548, 0.1321], ["Al", 0.5662, 0.8234, 0.2351], ["Al", 0.4838, 0.409, 0.2385], ["O", 0.3415, 0.0705, 0.2712], ["O", 0.8977, 0.8282, 0.8748], ["O", 0.149, 0.5493, 0.3349], ["O", 0.8987, 0.435, 0.7176], ["O", 0.0007, 0.2351, 0.4975], ["O", 0.1274, 0.3294, 0.6841], ["O", 0.061, 0.4982, 0.5515], ["N", 0.9454, 0.9616, 0.3573], ["O", 0.7835, 0.373, 0.2085], ["O", 0.3011, 0.9321, 0.9518], ["O", 0.5491, 0.6928, 0.1481], ["O", 0.1491, 0.1716, 0.8522], ["O", 0.4687, 0.1822, 0.1082], ["In", 0.2301, 0.5342, 0.9525], ["Al", 0.7331, 0.2682, 0.3285], ["O", 0.5784, 0.1601, 0.682], ["Al", 0.1985, 0.8253, 0.0465], ["Al", 0.9691, 0.8895, 0.5088], ["Al", 0.8474, 0.1511, 0.1203], ["O", 0.9018, 0.5475, 0.3635], ["O", 0.7734, 0.6015, 0.1332], ["O", 0.1312, 0.8699, 0.7921], ["Al", 0.0504, 0.4956, 0.716], ["Al", 0.0284, 0.5961, 0.4337], ["O", 0.4157, 0.5532, 0.914], ["O", 0.4985, 0.9926, 0.4032], ["O", 0.2361, 0.3531, 0.449], ["O", 0.2976, 0.1251, 0.4952], ["O", 0.6981, 0.8791, 0.3016], ["O", 0.8825, 0.6054, 0.8772], ["O", 0.1545, 0.7055, 0.9422], ["O", 0.4919, 0.3703, 0.581], ["O", 0.4301, 0.7809, 0.3171], ["Al", 0.6332, 0.6573, 0.6019], ["Al", 0.773, 0.5012, 0.825], ["O", 0.3174, 0.8906, 0.5223], ["O", 0.1314, 0.7395, 0.174], ["Al", 0.5334, 0.3082, 0.7274], ["N", 0.4196, 0.5451, 0.3101], ["Al", 0.3872, 0.6632, 0.1903], ["O", 0.6753, 0.3978, 0.7268], ["Al", 0.2703, 0.2123, 0.3643], ["Al", 0.9841, 0.1274, 0.376], ["Al", 0.8417, 0.9665, 0.9281], ["Al", 0.0552, 0.8289, 0.2888], ["N", 0.8284, 0.9947, 0.0854], ["O", 0.0368, 0.7561, 0.4374], ["O", 0.5451, 0.2874, 0.8916], ["O", 0.5878, 0.3476, 0.3363], ["O", 0.3017, 0.0402, 0.7055], ["Al", 0.3207, 0.2502, 0.1068], ["N", 0.9999, 0.5084, 0.1122], ["Al", 0.7223, 0.0858, 0.6757], ["O", 0.9212, 0.7839, 0.1971], ["Al", 0.7997, 0.3396, 0.6412], ["Al", 0.2182, 0.0109, 0.574], ["In", 0.9236, 0.6849, 0.0359]]}, "structure_after_r2scan": {"lattice_angstrom": [[11.107, -0.308, -0.114], [-0.308, 11.478, -0.25], [-0.114, -0.25, 11.109]], "sites_fractional": [["Al", 0.3521, 0.8942, 0.3813], ["Al", 0.2818, 0.4529, 0.332], ["O", 0.5077, 0.9445, 0.1566], ["Al", 0.4163, 0.7769, 0.6246], ["N", 0.5583, 0.4296, 0.0864], ["O", 0.7281, 1.0, 0.8099], ["O", 0.7544, 0.6372, 0.6988], ["Al", 0.5247, 0.6549, 0.8674], ["Al", 0.4405, 0.8893, 0.0158], ["O", 0.7019, 0.2032, 0.0471], ["Al", 0.6541, 0.006, 0.3969], ["O", 0.6331, 0.1303, 0.3046], ["Al", 0.6015, 0.4016, 0.4829], ["O", 0.9621, 0.2363, 0.0329], ["N", 0.3305, 0.3221, 0.2466], ["O", 0.3725, 0.3705, 0.7756], ["Al", 0.8877, 0.7159, 0.7502], ["Al", 0.8651, 0.5025, 0.226], ["O", 0.3067, 0.3337, 0.9809], ["Al", 0.705, 0.3585, 0.0617], ["O", 0.353, 0.6377, 0.5336], ["O", 0.0291, 0.6598, 0.7077], ["O", 0.716, 0.0281, 0.5368], ["O", 0.9723, 0.0462, 0.8615], ["In", 0.4598, 0.0495, 0.5903], ["Al", 0.9674, 0.3922, 0.9948], ["O", 0.1125, 0.926, 0.1244], ["O", 0.3524, 0.7691, 0.0884], ["Al", 0.4755, 0.6418, 0.4278], ["O", 0.6016, 0.5527, 0.4885], ["O", 0.9038, 0.8351, 0.6337], ["Al", 0.1269, 0.575, 0.1903], ["Al", 0.6317, 0.5794, 0.0772], ["In", 0.0245, 0.172, 0.6804], ["O", 0.1299, 0.149, 0.3126], ["Al", 0.1064, 0.3558, 0.523], ["O", 0.1873, 0.1373, 0.0775], ["O", 0.5177, 0.0192, 0.9302], ["Al", 0.8451, 0.9194, 0.2223], ["Al", 0.5851, 0.9267, 0.8272], ["O", 0.8386, 0.2017, 0.6942], ["O", 0.862, 0.1827, 0.2816], ["O", 0.21, 0.9186, 0.323], ["Al", 0.9952, 0.9256, 0.7443], ["O", 0.5116, 0.9055, 0.691], ["Al", 0.4511, 0.4018, 0.9482], ["O", 0.5398, 0.8049, 0.9154], ["Al", 0.0699, 0.1389, 0.9657], ["O", 0.5524, 0.7568, 0.5237], ["O", 0.0959, 0.4175, 0.8981], ["N", 0.0602, 0.005, 0.6035], ["O", 0.5073, 0.6403, 0.7116], ["In", 0.3622, 0.4986, 0.6452], ["Al", 0.1901, 0.0394, 0.2114], ["O", 0.2131, 0.5603, 0.7543], ["Al", 0.2172, 0.3243, 0.8285], ["O", 0.3182, 0.779, 0.753], ["O", 0.8097, 0.4059, 0.9518], ["O", 0.7412, 0.3268, 0.4922], ["Al", 0.5592, 0.162, 0.9773], ["Al", 0.4922, 0.0883, 0.2254], ["Al", 0.2791, 0.9238, 0.8084], ["O", 0.6514, 0.5844, 0.9176], ["Al", 0.1654, 0.7182, 0.7772], ["O", 0.2688, 0.5493, 0.1298], ["Al", 0.5617, 0.8249, 0.2337], ["Al", 0.4824, 0.4052, 0.2336], ["O", 0.3407, 0.0941, 0.2636], ["O", 0.8942, 0.8385, 0.8577], ["O", 0.1549, 0.5417, 0.3389], ["O", 0.9013, 0.4417, 0.7183], ["O", 0.0037, 0.236, 0.4943], ["O", 0.1315, 0.3436, 0.6813], ["O", 0.0662, 0.4997, 0.5452], ["N", 0.9503, 0.964, 0.3546], ["O", 0.7816, 0.3651, 0.2066], ["O", 0.2963, 0.9253, 0.964], ["O", 0.5537, 0.6917, 0.1476], ["O", 0.1438, 0.1881, 0.8383], ["O", 0.4628, 0.1784, 0.0989], ["In", 0.2312, 0.5514, 0.9491], ["Al", 0.7291, 0.269, 0.328], ["O", 0.5825, 0.1653, 0.6822], ["Al", 0.2012, 0.8153, 0.058], ["Al", 0.9733, 0.887, 0.4994], ["Al", 0.8414, 0.158, 0.1173], ["O", 0.9047, 0.5489, 0.3677], ["O", 0.772, 0.5892, 0.142], ["O", 0.1297, 0.8703, 0.7859], ["Al", 0.0525, 0.5027, 0.7074], ["Al", 0.0372, 0.6027, 0.4347], ["O", 0.4193, 0.5552, 0.9293], ["O", 0.4929, 0.9835, 0.4041], ["O", 0.2453, 0.3557, 0.4539], ["O", 0.3028, 0.1237, 0.5006], ["O", 0.6972, 0.8899, 0.2957], ["O", 0.8885, 0.6155, 0.8788], ["O", 0.1468, 0.7088, 0.9411], ["O", 0.4865, 0.3636, 0.5818], ["O", 0.43, 0.7704, 0.3181], ["Al", 0.6311, 0.6551, 0.6086], ["Al", 0.7737, 0.509, 0.825], ["O", 0.3202, 0.8842, 0.536], ["O", 0.134, 0.7249, 0.1827], ["Al", 0.5347, 0.3096, 0.7259], ["N", 0.4244, 0.5415, 0.3041], ["Al", 0.3906, 0.6537, 0.1865], ["O", 0.6767, 0.3985, 0.7281], ["Al", 0.2779, 0.2113, 0.3677], ["Al", 0.9834, 0.127, 0.3702], ["Al", 0.8464, 0.9677, 0.9257], ["Al", 0.0635, 0.8377, 0.2735], ["N", 0.834, 0.0022, 0.0842], ["O", 0.0431, 0.7606, 0.4268], ["O", 0.5379, 0.2827, 0.8872], ["O", 0.5852, 0.3471, 0.3337], ["O", 0.3089, 0.0383, 0.715], ["Al", 0.3124, 0.2377, 0.1042], ["N", 0.9943, 0.5059, 0.1169], ["Al", 0.7227, 0.0917, 0.6794], ["O", 0.9173, 0.7904, 0.19], ["Al", 0.7999, 0.3403, 0.6446], ["Al", 0.2221, 0.0106, 0.578], ["In", 0.9256, 0.6734, 0.048]]}, "run_times": ["r²SCAN and HSE06 on the channel's crystal in our DFT code (4 atoms): 11 s on 16 vCPUs (Intel Xeon).", "melt, quench and vibrations of the glass with PET-MAD, 6 runs (124 atoms): 2,678 to 4,357 s each on 4 vCPUs (AMD EPYC).", "r²SCAN relaxation of the glass in our DFT code, 6 runs (124 atoms): 111 to 224 s each on 16 vCPUs (AMD EPYC, Intel Xeon).", "levels of the glass in our DFT code, once with HSE06 and twice with dielectric-dependent PBE0, 6 runs (124 atoms): 157 to 560 s each on 16 vCPUs (AMD EPYC, Intel Xeon).", "melt and quench of the insulator on the channel with PET-MAD, 10 runs (308 atoms): 1,032 to 2,370 s each on 16 vCPUs (AMD EPYC, Intel Xeon).", "r²SCAN relaxation of the stack in our DFT code, 10 runs (398 atoms): 231 to 780 s each on 16 vCPUs (AMD EPYC, Intel Xeon)."]}